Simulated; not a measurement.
{"formula": "Sr2BiSe4", "space_group": "Pbam", "property": "electric field gradients and quadrupole couplings", "method": {"name": "r²SCAN+rVV10", "program": "dft", "known_error": "In our tests on 74 crystals, 83 quadrupole couplings of various elements lay typically 10% from the measured ones, and within 25% four times in five, though small ones can be far off."}, "notes": ["The gradients are for atoms at rest. Vzz is the tensor's principal value of largest size. A coupling is the size of eQVzz/h, for the isotope's tabulated quadrupole moment Q (Stone, IAEA, INDC(NDS)-0833, 2021, and for Bi arXiv:2503.19488). A site's number counts its element's sites in the structure's order. The gradients are calculated with harder PAW data than usual, which can change the gradients at elements other than Bi by about a tenth.", "Spin–orbit coupling is left out, which can move the gradients at and beside Bi. In our tests it moved some heavy elements' by next to nothing, and Bi's in Bi₂Se₃ by over half."], "caution": "Some of these results are doubtful; see the notes after them.", "structure": {"cell": {"a": 7.83, "b": 12.056, "c": 4.394}, "sites": [["Sr", "4g", 0.0979, 0.3167, 0], ["Bi", "2b", 0, 0, 0.5], ["Se", "4g", 0.2331, 0.0567, 0], ["Se", "4h", 0.1309, 0.7831, 0.5]], "relaxed_in": "r²SCAN+rVV10", "starting_structure": "a calculated one from the Alexandria database"}, "values": {"sites": {"Sr": {"Vzz_1e21_V_per_m2": -2.93, "asymmetry": 0.99, "isotope": "87Sr", "quadrupole_coupling_size_MHz": 21.6, "highest_NQR_line_MHz": 3.3}, "Bi": {"Vzz_1e21_V_per_m2": -21.5, "asymmetry": 0.08, "Vzz_axis": "towards a neighbouring Se", "isotope": "209Bi", "quadrupole_coupling_size_MHz": 219, "highest_NQR_line_MHz": 36.5}, "Se1": {"Vzz_1e21_V_per_m2": -19.5, "asymmetry": 0.84}, "Se2": {"Vzz_1e21_V_per_m2": 29.3, "asymmetry": 0.04}}}, "ground_state": {"method": "r²SCAN+rVV10", "program": "dft", "energy_above_hull_meV_per_atom": 105, "magnetic_order": "none"}, "notes_on_the_results": {"notes": ["Among the atoms of Bi, Vzz lies along 2 different directions.", "By Löwdin's projections, Bi's p orbital along the axis of Vzz holds 0.79 electrons, and the two across it 0.76 each on average. These counts move charge from anions to cations, so they compare only between sites with like neighbours, and to about 0.03 electron. In our tests an imbalance of under 0.2 electron followed the gradient poorly.", "At Sr, Se1 and Se2, a coarser mesh of k-points may change the gradient by up to a quarter, or by 0.04 × 10²¹ V/m² where it is small.", "Where the asymmetry is near 1, Vzz's sign and axis say little."]}, "run_times": {"this_property": ["r²SCAN+rVV10 single point with electric field gradients, 2 runs (14 atoms, 800 eV cutoff): 47 s (240 k-points) and 89 s (440 k-points) on 16 vCPUs (Intel Xeon).", "r²SCAN+rVV10 single point (14 atoms, 240 k-points): 49 s on 16 vCPUs (Intel Xeon).", "Together these used 49 vCPU-minutes."]}}